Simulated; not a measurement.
{"formula": "HfZr2TiN", "space_group": "P4/mmm", "property": "electric field gradients and quadrupole couplings", "method": {"name": "r²SCAN", "program": "dft", "known_error": "In our tests on 74 crystals, none a known magnet or with a U, 83 quadrupole couplings lay typically 10% from the measured ones, but small ones can be far off, and in four salts with nearly degenerate d orbitals Fe's Mössbauer splittings were mostly 1.6 to 3 times too large."}, "notes": ["The gradients are for atoms at rest. Vzz is the tensor's principal value of largest size. A coupling is the size of eQVzz/h, for the isotope's tabulated quadrupole moment Q (Stone, IAEA, INDC(NDS)-0833, 2021).", "Spin–orbit coupling is left out, which can move the gradients at and beside Hf. In our tests it moved some heavy elements' by next to nothing, and Bi's in Bi₂Se₃ by over half.", "The gradients are those of the magnetic state, whose order, uneven filling of the orbitals or slight distortion can give a site a gradient or an asymmetry that the structure's symmetry forbids. Where it makes a site's atoms differ, the largest is given. An NQR line leaves out the hyperfine field of that order, which would split it.", "The remaining notes are on the crystal's structure and ground state.", "r²SCAN can give a metal moments that are too large, or that the real one lacks, and can choose the wrong order."], "caution": "Some of these results are doubtful; see the notes after them.", "values": {"sites": {"Hf": {"Vzz_1e21_V_per_m2": -34.4, "asymmetry": 0.0, "isotope": "177Hf", "quadrupole_coupling_size_MHz": 2805, "highest_NQR_line_MHz": 601}, "Zr": {"Vzz_1e21_V_per_m2": -12.4, "asymmetry": 0.05, "isotope": "91Zr", "quadrupole_coupling_size_MHz": 52.8, "highest_NQR_line_MHz": 15.8}, "Ti": {"Vzz_1e21_V_per_m2": 0.6, "asymmetry": 0.0, "isotope": "49Ti", "quadrupole_coupling_size_MHz": 3.61, "highest_NQR_line_MHz": 0.774}, "N": {"Vzz_1e21_V_per_m2": -0.69, "asymmetry": 0.0, "Vzz_axis": "along c (towards a neighbouring Hf)", "isotope": "14N", "quadrupole_coupling_size_MHz": 0.342, "highest_NQR_line_MHz": 0.257}}}, "structure": {"cell": {"a": 4.53, "c": 4.399}, "sites": [["Hf", "1a", 0, 0, 0], ["Zr", "2e", 0, 0.5, 0.5], ["Ti", "1c", 0.5, 0.5, 0], ["N", "1b", 0, 0, 0.5]], "relaxed_in": "r²SCAN", "starting_structure": "a calculated one from the Alexandria database"}, "ground_state": {"method": "r²SCAN", "program": "dft", "energy_above_hull_meV_per_atom": 90, "magnetic_order": "antiferromagnetic"}, "notes_on_the_results": {"notes": ["By Löwdin's projections, N's p orbital along the axis of Vzz holds 1.43 electrons, and the two across it 1.40 each on average. These counts move charge from anions to cations, so they compare only between sites with like neighbours, and to about 0.03 electron. In our tests an imbalance of under 0.2 electron followed the gradient poorly.", "At Hf, Zr and Ti, a coarser mesh of k-points may change the gradient by up to a quarter, or by 0.04 × 10²¹ V/m² where it is small."]}, "run_times": {"this_property": ["r²SCAN single point with electric field gradients, 2 runs (10 atoms, spin-polarised): 40 s (10×10×10 k-mesh) and 88 s (13×13×13 k-mesh) on 16 vCPUs (Intel Xeon).", "r²SCAN single point (10 atoms, 8×8×8 k-mesh, spin-polarised): 26 s on 16 vCPUs (Intel Xeon).", "Together these used 41 vCPU-minutes."]}}